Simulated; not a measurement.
{"material": "amorphous Hf₇₆Ta₁₀Ti₈Nb₆ oxide", "family": "amorphous high-κ oxides", "design": {"base": "Hf", "second": "Ta", "second_percent": 10, "third": "Nb", "third_percent": 6, "fourth": "Ti", "fourth_percent": 8, "nitrogen": 0}, "nominal_atomic_percent": {"Hf": 24.68, "Nb": 1.95, "O": 67.53, "Ta": 3.25, "Ti": 2.6}, "method": "One cell of this glass, which learned potentials quenched from the melt and DFT then relaxed. One cell's values scatter about the glass's. Springs kept the hot anions from pairing. So fast a quench leaves more disorder than a real glass has, and the composition may really crystallise or unmix. VASP then calculated the cells in r²SCAN+rVV10 at one k-point, without spin. A cell counts as relaxed if no force is over 0.15 eV/Å. A learned potential proposes how the ions follow a strain or a field, and directions in which it slides are pinned. That can leave one cell's modulus a fifth too high. The moduli are Voigt's averages, an upper bound. Neighbours are counted within 1.32 times the cation's usual distance to its three nearest anions, and their means are over the cations. The mean bond length averages each kind of bond's median. The formation energy is from the elements' crystals and molecules, whose runs had their own cutoff and k-meshes, with no correction. The electrons' responses are plain r²SCAN's. The spectrum is of independent electrons on a finer mesh, with the empty bands raised by HSE06's shift. Tauc's line is fitted where α is 30,000 to 200,000 per cm, and no gap is given where it ends well below the cells' lowest transitions. The index is at 633 nm, from ε∞ in a finite field, with that spectrum's dispersion.", "check_against_measurements": {"summary": "Against measurements on dense films and bulk glasses of oxides and oxynitrides, this method's mean error, and its root-mean-square error in a change, were: density 1% low and 5% (45 cases); Young's modulus 18% low and 21% (29 cases); index 1% high and 3% (34 cases); dielectric constant κ 3% low and 37% (76 cases); Tauc gap 13% low and 23% (31 cases, and 1 with no value). Over amorphous materials of all sorts, they were 1% high and 2% for 50 bond lengths, and 1% high and 13% for 53 coordination numbers. No formation energy or thermal conductivity was compared.", "properties": {"density": {"bar": "met", "least_change_taken_as_resolved": "12%"}, "Young's modulus": {"bar": "missed, with an error in a change of 21% (23% among films), against a bar of 11% and 64% for predicting no change", "least_change_taken_as_resolved": "26%"}, "refractive index": {"bar": "missed, with an error in a change of 4.1% among films, against a bar of 3.5% and 19% for predicting no change", "least_change_taken_as_resolved": "7%"}, "dielectric constant κ": {"bar": "missed, with an error in a change of 37% (45% among films), against a bar of 15% and 90% for predicting no change", "least_change_taken_as_resolved": "57%"}, "Tauc gap": {"bar": "missed, with an error in a change of 23%, against a bar of 9% and 39% for predicting no change", "least_change_taken_as_resolved": "26%"}, "mean bond length": {"bar": "missed, with an error in a change of 2.7% among films, against a bar of 2% and 22% for predicting no change", "least_change_taken_as_resolved": "4%"}, "mean coordination number": {"bar": "missed, with an error in a change of 13% (15% among films), against a bar of 10% and 69% for predicting no change", "least_change_taken_as_resolved": "17%"}}}, "atoms_in_the_cell": {"Hf": 25, "Nb": 2, "O": 66, "Ta": 2, "Ti": 3}, "density_g_per_cm3": 8.68, "youngs_modulus_gpa": 133.35, "mean_coordination": 6.281, "mean_bond_length_angstrom": 2.076, "formation_energy_ev_per_atom": -3.568, "static_dielectric_constant": 19.838, "refractive_index": 2.147, "tauc_gap_ev": 4.268, "bulk_modulus_gpa": 107.718, "shear_modulus_gpa": 51.539, "electronic_dielectric_constant": 4.453, "hse06_gap_between_levels_at_gamma_ev": 4.57, "failures": [], "structure_from_the_learned_potential": {"cubic_cell_side_angstrom": 10.713, "positions_angstrom": {"Hf": [[7.665, 6.085, 5.473], [5.0, 4.653, 6.428], [7.843, 4.757, 9.002], [8.441, 3.318, 4.18], [2.186, 9.756, 7.116], [3.393, 4.352, 9.27], [7.261, 7.698, 10.144], [0.071, 3.867, 6.979], [6.888, 0.043, 4.946], [1.784, 1.851, 1.047], [1.826, 6.776, 5.365], [2.468, 3.666, 4.44], [2.27, 7.317, 10.128], [10.605, 6.239, 2.688], [10.263, 7.053, 7.967], [0.397, 4.5, 0.016], [3.52, 5.655, 1.841], [5.538, 3.467, 3.31], [7.512, 5.861, 2.065], [9.709, 9.351, 5.996], [9.404, 1.674, 0.785], [10.3, 9.704, 9.913], [8.051, 9.196, 2.256], [5.15, 8.086, 4.229], [4.701, 7.877, 7.422]], "Nb": [[6.018, 1.941, 0.033], [4.58, 1.173, 7.653]], "O": [[2.357, 3.769, 0.402], [5.658, 1.106, 6.259], [5.93, 8.242, 8.877], [7.489, 3.767, 2.438], [0.365, 2.458, 10.036], [9.342, 7.715, 2.439], [9.702, 1.785, 4.042], [4.196, 9.985, 7.635], [0.627, 10.6, 5.774], [8.906, 5.418, 3.718], [0.862, 10.403, 3.181], [5.528, 5.325, 2.336], [2.116, 8.598, 0.985], [3.544, 3.907, 2.743], [8.486, 6.742, 8.826], [5.616, 10.656, 0.526], [6.93, 1.922, 4.176], [6.755, 7.783, 1.387], [9.066, 7.365, 6.159], [3.821, 9.689, 3.515], [8.559, 9.657, 4.335], [9.892, 4.639, 8.838], [5.029, 3.407, 10.346], [6.963, 7.125, 3.817], [6.197, 9.832, 3.183], [8.935, 0.613, 9.67], [3.185, 5.289, 5.602], [2.834, 8.14, 8.428], [1.835, 3.463, 8.09], [7.099, 5.668, 10.649], [5.993, 1.128, 9.007], [7.683, 2.919, 8.01], [9.546, 9.145, 8.033], [3.565, 7.193, 3.125], [1.113, 10.458, 8.685], [4.369, 3.16, 5.013], [1.424, 6.017, 1.315], [0.763, 8.232, 6.588], [4.224, 5.808, 8.015], [0.307, 7.816, 9.711], [9.083, 4.214, 5.931], [5.86, 9.178, 5.762], [1.062, 7.816, 3.715], [2.895, 1.597, 9.824], [6.88, 5.299, 7.346], [4.468, 3.205, 7.8], [1.859, 2.058, 3.228], [5.275, 1.908, 1.975], [10.691, 2.994, 1.609], [8.386, 0.424, 1.838], [3.269, 8.212, 5.768], [1.183, 5.248, 4.009], [1.593, 5.584, 9.391], [1.012, 2.777, 5.53], [7.737, 2.71, 10.678], [3.849, 6.109, 10.651], [6.592, 4.402, 4.891], [0.635, 5.777, 6.731], [10.256, 1.915, 7.603], [9.584, 5.401, 1.082], [8.276, 0.199, 6.511], [3.011, 0.271, 1.576], [8.653, 8.983, 0.15], [2.655, 1.107, 7.109], [0.277, 0.331, 0.619], [5.509, 6.688, 5.816]], "Ta": [[8.554, 1.346, 7.996], [2.152, 9.156, 2.75]], "Ti": [[0.614, 1.191, 4.355], [1.544, 1.687, 8.687], [4.776, 0.112, 2.058]]}}, "structure_relaxed_by_dft": {"cubic_cell_side_angstrom": 10.591, "positions_angstrom": {"Hf": [[7.562, 6.005, 5.398], [4.965, 4.553, 6.341], [7.719, 4.667, 8.958], [8.349, 3.254, 4.035], [2.179, 9.647, 7.016], [3.398, 4.272, 9.163], [7.228, 7.678, 10.016], [10.511, 3.742, 6.923], [6.767, 0.04, 4.986], [1.885, 1.94, 1.055], [1.765, 6.659, 5.311], [2.376, 3.546, 4.451], [2.259, 7.239, 10.007], [10.424, 6.183, 2.632], [10.133, 6.934, 7.879], [0.383, 4.55, 10.57], [3.391, 5.464, 1.775], [5.417, 3.352, 3.3], [7.317, 5.811, 2.004], [9.567, 9.281, 6.024], [9.396, 1.788, 0.941], [10.374, 9.581, 9.983], [7.93, 9.184, 2.223], [5.018, 7.987, 4.157], [4.672, 7.754, 7.324]], "Nb": [[6.299, 1.778, 0.23], [4.593, 1.119, 7.787]], "O": [[2.474, 3.86, 0.425], [5.617, 1.103, 6.353], [5.909, 8.196, 8.744], [7.352, 3.635, 2.291], [0.487, 2.498, 10.0], [9.243, 7.731, 2.493], [9.569, 1.76, 3.43], [4.172, 9.855, 7.655], [0.582, 10.533, 5.759], [8.748, 5.336, 3.584], [0.762, 10.138, 3.215], [5.369, 5.219, 2.355], [1.705, 8.672, 0.8], [3.427, 3.7, 2.727], [8.359, 6.641, 8.736], [5.492, 10.462, 0.448], [6.855, 1.883, 4.177], [6.675, 7.769, 1.381], [8.915, 7.319, 6.091], [3.696, 9.616, 3.508], [8.474, 9.697, 4.292], [9.786, 4.635, 8.731], [5.233, 3.156, 10.327], [6.844, 7.052, 3.749], [6.083, 9.705, 3.183], [9.077, 0.617, 9.722], [3.156, 5.197, 5.5], [2.797, 8.012, 8.285], [1.821, 3.427, 7.881], [6.89, 5.664, 10.533], [6.328, 1.035, 8.953], [7.707, 2.958, 7.766], [9.467, 9.055, 8.057], [3.484, 7.225, 2.836], [1.196, 10.329, 8.661], [4.284, 3.027, 5.005], [1.379, 6.034, 1.229], [0.748, 8.14, 6.521], [4.204, 5.718, 7.92], [0.283, 7.618, 9.604], [8.936, 4.191, 5.758], [5.741, 9.048, 5.732], [1.054, 7.664, 3.659], [2.951, 1.687, 9.675], [6.801, 5.24, 7.253], [4.519, 3.144, 7.792], [1.843, 1.878, 3.241], [5.211, 1.764, 2.015], [0.15, 3.225, 1.622], [7.84, 0.663, 1.533], [3.234, 8.096, 5.667], [1.188, 5.148, 3.895], [1.648, 5.506, 9.206], [0.771, 2.698, 5.376], [7.956, 2.804, 10.349], [3.847, 6.046, 10.53], [6.487, 4.338, 4.781], [0.568, 5.648, 6.605], [10.132, 1.846, 7.658], [9.393, 5.457, 0.972], [8.152, 0.204, 6.554], [2.922, 0.191, 1.519], [8.628, 8.935, 0.232], [2.704, 1.106, 7.041], [0.324, 0.466, 0.843], [5.424, 6.576, 5.711]], "Ta": [[8.328, 1.289, 8.126], [2.09, 9.006, 2.627]], "Ti": [[0.497, 1.106, 4.212], [1.519, 1.698, 8.538], [4.684, 0.024, 2.014]]}}, "run_times": ["melt and quench on the learned potential PET-MAD-S 1.6 (with VASP's single points, to correct its pressure), 6 runs (98 to 102 atoms): 4,747 to 10,712 s each on 4 vCPUs (AMD EPYC, Intel Xeon).", "r²SCAN+rVV10 relaxation in VASP, 6 runs (98 to 102 atoms): 301 to 1,433 s each on 16 vCPUs (AMD EPYC, Intel Xeon).", "r²SCAN response to a field in VASP, 4 runs (98 to 102 atoms): 1,300 to 3,506 s each on 16 vCPUs (AMD EPYC, Intel Xeon).", "r²SCAN+rVV10 force constants in VASP, 4 runs (98 to 102 atoms): 823 to 995 s each on 16 vCPUs (Intel Xeon).", "r²SCAN+rVV10 elastic constants in VASP, 6 runs (98 to 102 atoms): 1,390 to 3,263 s each on 16 vCPUs (AMD EPYC, Intel Xeon).", "HSE06 levels in VASP, 4 runs (98 to 102 atoms): 156 to 314 s each on 16 vCPUs (Intel Xeon).", "r²SCAN optical spectrum in VASP, 4 runs (98 to 102 atoms): 673 to 808 s each on 16 vCPUs (AMD EPYC, Intel Xeon)."]}